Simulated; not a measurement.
{"film": "amorphous In–Ga–Zn oxide (In:Ga:Zn = 1:1:2)", "defect": "one added H", "method": "Plane-wave PAW DFT in VASP 6.6.1, with the potentials In_d, Ga_d_GW, Zn, O and H, at 450 eV, in a periodic amorphous cell of about 72 metal atoms, made self-consistent at the one k-point (¼, ¼, ¼). Each run begins with a rough one in PBEsol, which in a charged cell gives a BRMIX warning, as it starts from neutral atoms. Every run is a single point at a structure that r²SCAN relaxed in our DFT code, in a cell that a learned potential had quenched. A defect's structure is a minimum from a search about one site. It needn't be the lowest there, nor its charge the stable one. The cell has one defect for about 100 O, and a uniform background cancels any charge. Its O are matched to the perfect film's by the least movement, which also names any vacant site, and a distance from the defect is from the nearest of that site and its H. r²SCAN and LAK are meta-GGAs, and HSE06 is a screened hybrid. A hyperfine coupling, as ESR or ENDOR sees it, is between the cell's one unpaired electron and a nucleus, with the atoms at rest, scalar relativity and no spin–orbit coupling. It has an isotropic (Fermi contact) part and a dipolar one, and its principal values include both. The core's polarisation is included for O, and left out for the metals. The nuclear g-factors are 5.586 for ¹H, −0.758 for ¹⁷O, 1.231 for ¹¹⁵In, 1.344 for ⁶⁹Ga and 0.350 for ⁶⁷Zn, from PySCF's table. An atom's spin is that within its own sphere, so the atoms' spins add up to less than one, and H's small sphere holds only about 37% of a neutral H atom's. The spread is the share of the atoms over which the spin lies, by the participation ratio of their spins' sizes. The pattern's standard deviation is that in field of all the ESR lines together, resolved splittings included, from the couplings of all the cell's In, Ga and H, taken as those isotopes, over all directions, at a g of 2 and in a much greater field. It isn't one line's width, and where one nucleus gives most of it, ESR may see separate lines. In, Ga and Zn count as bonded to O within 2.65, 2.35 and 2.5 Å, and to H within 2.45, 2.2 and 2.25, and H to O within 1.3.", "film's_making": "The film is modelled by 8 cubic, periodic and stoichiometric cells of 162 atoms, with no surface and no hydrogen of their own. Most compositions were cooled more slowly, but those like this one then tend to crystallise. r²SCAN relaxed the cells to zero pressure, though a cube keeps a shear stress of about 1 GPa, and aged them: it put a vacancy (neutral, and +2) or a proton at each O, or a hydride beside each metal atom, relaxed, undid that and relaxed again, and kept any form that was over 0.04 eV lower with no O–O or metal–metal bond. A wider search can still find lower ones. A sputtered or ALD film isn't made so, and its structure may differ.", "known_errors": "Such a form is almost never the stable one, and many sites have none. Of about 2,100, 99% lay over the mean of the two neighbouring charges in HSE06, and a neutral H atom by 1.7 to 3.2 eV. In eight small radicals in r²SCAN, each element's largest principal values were on average within 3% of those of PySCF with all electrons. In another, whose spin lies in a p orbital of O, r²SCAN's isotropic part there was 50% too large, and HSE06's 4%. At a Zn with spin in its d shell, the core's term that is left out can exceed the isotropic coupling. In six defects' cells in r²SCAN, four k-points moved the largest isotropic coupling by at most 3%, though in three the gap closed, so a larger cell, which wasn't tried, might not hold the electron so. LAK's and HSE06's values are at r²SCAN's structure, and would differ at their own. No second code has repeated a film.", "lab_check": "Against the largest principal values at ten nuclei, of interstitial Zn in ZnSe, H in CaF₂, muonium in MgO and the radicals ZnH, GaO and InO, HSE06's median miss was 5%, with eight within 30%, which passes our bars of 15% and three quarters. r²SCAN's was 5%, and LAK's 6%. But the only Ga and In among them, in GaO and InO, were 46 and 68% too small in HSE06, 30 and 44% in r²SCAN, and 10 and 12% in LAK. We found no measured coupling of a vacancy, or in a film.", "series": "Hyperfine couplings: added H atoms in amorphous In–Ga–Zn oxide (In:Ga:Zn = 1:1:2)", "cell": {"name": "cell 7, site 89", "atoms_with_no_defect": "In18 Ga18 Zn36 O90", "side_Å": 12.91, "film's_density_g/cm³": 5.67}, "charge": "0", "hydrogen_is": "H on metal", "about_this_form": ["This form is a minimum in r²SCAN, but not in HSE06. Relaxing it in HSE06 in our DFT code led to another structure, with a move of 1.8 Å and a formation energy about 2.0 eV lower, whose highest electron lies in the conduction band. All values here, HSE06's included, are at r²SCAN's structure."], "electrons": "one fewer than O²⁻, OH⁻, H⁻ and H₂ need, as with a neutral H atom or a hole on O", "spin's_spread": {"r²SCAN": 0.047, "LAK": 0.047, "HSE06": 0.036}, "atom_with_the_most_spin_in_its_sphere": {"r²SCAN": "H 162", "LAK": "H 162", "HSE06": "H 162"}, "nuclei,_which_are_any_H_and_the_atoms_with_the_most_spin_or_contact_density": [{"nucleus": "¹H of atom 162", "neighbours_(and_how_many_O_each_metal_has)": "Zn at 1.65 Å (3 O), Zn at 2.11 Å (4 O); nearest O at 2.37 and 2.55 Å", "spin_in_s,_p_and_d": {"r²SCAN": "0.187 0.000 0.000", "LAK": "0.184 0.000 0.000", "HSE06": "0.228 0.000 0.000"}, "isotropic_coupling_MHz": {"HSE06": 865}, "principal_values_MHz": {"HSE06": [863, 865, 866]}}, {"nucleus": "¹⁷O of atom 109", "neighbours_(and_how_many_O_each_metal_has)": "Zn at 1.88 Å (4 O), Zn at 2.02 Å (3 O), Zn at 2.05 Å (4 O), In at 2.24 Å (5 O)", "from_the_defect_Å": 2.55, "in_the_perfect_film": "Zn at 1.88 Å (4 O), Zn at 1.98 Å (4 O), Zn at 2.01 Å (4 O), In at 2.27 Å (5 O)", "moved_from_there_Å": 0.05, "spin_in_s,_p_and_d": {"r²SCAN": "0.005 0.125 0.000", "LAK": "0.006 0.131 0.000", "HSE06": "0.006 0.137 0.000"}, "isotropic_coupling_MHz": {"HSE06": -43.7}, "principal_values_MHz": {"HSE06": [-17.5, -18.2, -95.3]}}, {"nucleus": "⁶⁷Zn of atom 68", "neighbours": "O at 1.85, 1.92 and 2.02 Å; H at 1.65 Å; nearest metal Zn at 2.85 Å", "from_the_defect_Å": 1.65, "in_the_perfect_film": "O at 1.88, 1.88, 1.98 and 2.39 Å; nearest metal Zn at 2.95 Å", "moved_from_there_Å": 0.41, "spin_in_s,_p_and_d": {"r²SCAN": "0.001 0.017 0.109", "LAK": "0.000 0.014 0.117", "HSE06": "0.001 0.024 0.097"}, "isotropic_coupling_MHz": {"HSE06": -2.1}, "principal_values_MHz": {"HSE06": [-4.2, 24.3, -26.3]}}, {"nucleus": "¹⁷O of atom 135", "neighbours_(and_how_many_O_each_metal_has)": "Ga at 1.82 Å (4 O), Zn at 1.89 Å (4 O), Zn at 1.92 Å (3 O)", "from_the_defect_Å": 2.69, "in_the_perfect_film": "Ga at 1.82 Å (4 O), Zn at 1.88 Å (4 O), Zn at 1.89 Å (4 O)", "moved_from_there_Å": 0.11, "spin_in_s,_p_and_d": {"r²SCAN": "0.005 0.067 0.000", "LAK": "0.005 0.070 0.000", "HSE06": "0.006 0.064 0.000"}, "isotropic_coupling_MHz": {"HSE06": -43.5}, "principal_values_MHz": {"HSE06": [-31.2, -31.3, -68.1]}}, {"nucleus": "⁶⁹Ga of atom 25", "neighbours": "O at 1.78, 1.82, 1.87 and 2.03 Å; nearest metal Zn at 2.90 Å", "from_the_defect_Å": 4.48, "in_the_perfect_film": "O at 1.79, 1.82, 1.87 and 2.00 Å; nearest metal Zn at 2.87 Å", "moved_from_there_Å": 0.07, "spin_in_s,_p_and_d": {"r²SCAN": "0.002 0.006 0.003", "LAK": "0.002 0.006 0.003", "HSE06": "0.002 0.006 0.002"}, "isotropic_coupling_MHz": {"HSE06": 37.9}, "principal_values_MHz": {"HSE06": [32.5, 33.4, 47.7]}}, {"nucleus": "⁶⁷Zn of atom 37", "neighbours": "O at 1.97, 2.00, 2.04 and 2.05 Å; H at 2.11 Å; nearest metal Zn at 2.85 Å", "from_the_defect_Å": 2.11, "in_the_perfect_film": "O at 1.95, 2.01, 2.01 and 2.05 Å; nearest metal Zn at 2.95 Å", "moved_from_there_Å": 0.1, "spin_in_s,_p_and_d": {"r²SCAN": "-0.006 -0.005 0.022", "LAK": "-0.005 -0.005 0.022", "HSE06": "-0.006 -0.006 0.018"}, "isotropic_coupling_MHz": {"HSE06": -27.1}, "principal_values_MHz": {"HSE06": [-24.4, -25.9, -30.9]}}, {"nucleus": "¹¹⁵In of atom 17", "neighbours": "O at 2.09, 2.10, 2.13, 2.25, 2.33 and 2.56 Å; nearest metal Zn at 3.21 Å", "from_the_defect_Å": 3.46, "in_the_perfect_film": "O at 2.10, 2.10, 2.13, 2.26, 2.33 and 2.54 Å; nearest metal Zn at 3.22 Å", "moved_from_there_Å": 0.01, "spin_in_s,_p_and_d": {"r²SCAN": "-0.001 -0.001 0.000", "LAK": "-0.001 -0.001 0.000", "HSE06": "-0.001 -0.001 0.000"}, "isotropic_coupling_MHz": {"HSE06": -19.6}, "principal_values_MHz": {"HSE06": [-19.3, -19.6, -19.8]}}, {"nucleus": "¹¹⁵In of atom 2", "neighbours": "O at 2.08, 2.09, 2.11, 2.24 and 2.28 Å; nearest metal Zn at 3.07 Å", "from_the_defect_Å": 4.08, "in_the_perfect_film": "O at 2.06, 2.09, 2.15, 2.27 and 2.30 Å; nearest metal Zn at 3.02 Å", "moved_from_there_Å": 0.09, "spin_in_s,_p_and_d": {"r²SCAN": "-0.001 0.000 0.001", "LAK": "-0.001 -0.001 0.001", "HSE06": "-0.001 0.000 0.001"}, "isotropic_coupling_MHz": {"HSE06": -25.8}, "principal_values_MHz": {"HSE06": [-23.3, -27.0, -27.3]}}], "ESR_pattern's_standard_deviation_mT": {"whole": {"r²SCAN": 13.8, "LAK": 13.5, "HSE06": 16.1}, "without_the_nucleus_that_adds_most": {"r²SCAN": 5.0, "LAK": 5.0, "HSE06": 4.6}}, "run_times": ["r²SCAN single point with spin, and hyperfine couplings, in VASP (163 atoms): 2,250 s on 16 vCPUs (AMD EPYC).", "LAK single point with spin, and hyperfine couplings, in VASP (163 atoms): 1,431 s on 16 vCPUs (Intel Xeon).", "HSE06 single point with spin, and hyperfine couplings, in VASP (163 atoms): 3,727 s on 32 vCPUs (AMD EPYC)."]}